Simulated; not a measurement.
{"fragment": "N", "formula": "N", "covered_by": "C6H6*, 3 in the cell, or 1.7 a nm²", "abbreviations": {"C6H6": "benzene, C6H6"}, "face": "Mo(110)", "about": "Part of a network of reactions for the thermal atomic layer deposition of Mo on itself. The slab was cut from the crystal at rev-vdW-DF2's lattice (a = 3.149 Å), and is 6.7 Å thick, with its lowest 50% of atoms held. In rev-vdW-DF2's tests of this slab with Cl, CO and an adatom, a finer k-mesh than the energies' moved an energy of adsorption by up to 0.03 eV (1.5%), a wider cell (where the site was the same) by 0.02 eV (0.8%), and more held layers by 0.02 eV (0.9%), where the percentages are of those energies' mean size. ", "method": "Plane-wave PAW DFT in our DFT code. rev-vdW-DF2 made the structures and vibrations, from starts that learned potentials proposed, and r²SCAN+rVV10, optB88-vdW and RPBE are single points on those structures. optB88-vdW is close kin to rev-vdW-DF2, so their agreement shows little. RPBE has no dispersion, so it binds large fragments too weakly, to the slab and to each other. A star marks what is adsorbed. Energies are electronic, with no zero-point energy unless they say so. PET-MAD ran with D3 dispersion. The slab is Mo100, with its lowest 50 atoms held, in a cell of 1.75 nm² by 22.5 Å, with a dipole correction. Its k-mesh is 2×2 shifted for structures and 3×3 for energies, which are extrapolated from a Gaussian smearing of 0.2 eV. Each energy had a search for lower electronic states. rev-vdW-DF2's also tested for a magnet, and the other methods have spin only where it found one. In a bond or a structure the slab's atoms are marked (s) and the layer's (l), and z is from the slab's highest atom under the layer alone. Atoms count as bonded within 1.22 times the sum of their covalent radii plus 0.1 Å, and hollows of different stacking aren't told apart. Wavenumbers are with the slab held still, so by the reduced mass the stretch of a bond to one of its atoms is too low, by up to about half where that atom is much the lighter. The layer is held still too, so the stretch of a heavy atom's bond to one of its light atoms can be several times too low. The layer's copies are spectators, and whatever the equation names is added to them. Every structure has that same count, which stay whole on the slab but are arranged anew, and its energy is taken against the layer alone, as its own search arranged it, which needn't be the lowest way. What is added can squeeze the spectators into the rest of a small cell, which can cost more than on a wide face at this coverage. Only a metal atom that is added, bare or in a complex, may bond to spectators, and not if one of its ligands is their like. Any other bond to one counts as another species, and so as another step. Whether such a layer would form, or last at a process's temperature, isn't tested here.", "the_layer_alone_in_rev-vdW-DF2": {"copies_by_their_bonds": {"C to 1 Mo (×3); C to 2 Mo (×2); C to 3 Mo": 3}}, "known_errors": ["Against 9 binding energies of H, O and small molecules on Ru, Rh and Ir, derived from measurements, the mean absolute error was 0.33 eV (29% of the mean size) in rev-vdW-DF2, 0.49 (43%) in r²SCAN+rVV10, 0.33 (29%) in optB88-vdW and 0.29 (25%) in RPBE. In rev-vdW-DF2, all of them were too strong. RPBE's error is mostly that of NH₃ and two alkanes, which it binds too weakly or not at all. In rev-vdW-DF2, 7 differences between them of over 0.2 eV (0.61 on average) were 25% off, and 100% had the right sign. So rev-vdW-DF2 missed our pass mark (0.2 eV and 25%, with differences under 50% off and 85% right in sign). Trends between faces are barely tested. No measured case had a halogen, a precursor or a large ligand, or was on Mo or a compound.", "That check is of clean faces. Among spectators only two values were checked, water's binding among O on Ru and CO's barrier to burning among O on Rh (with 0.44 of a layer, against the measured 0.5), and the mean absolute error was 0.18 eV (20% of the mean size) in rev-vdW-DF2, 0.33 (37%) in r²SCAN+rVV10, 0.18 (21%) in optB88-vdW and 0.27 (30%) in RPBE. These are too few for a pass.", "A lower arrangement may exist. A fragment that is no step's reactant has seldom had such a start.", "Of 161 random states and tops on covered faces, a search twice as long from another seed found one lower by over 0.1 eV for 29 (18%), by 1.12 eV at most, and only a higher one for 25. It found one for 1 of the 2 that had none.", "In 14 random cases with no spin in the narrower cells, VASP's r²SCAN+rVV10 gave the saddles' heights over their two ends within 0.008 eV of this program's on average (1.0% of their mean size), and 0.04 eV at worst."], "search": "The learned potential PET-MAD relaxed 73 starts, and then 32 changes to the lowest. Some were set aside, as a spectator broke up (5 starts). Another learned potential relaxed the lowest again. DFT relaxed 4 of the proposed structures.", "reaction": "NH3(g) → N* + 1.5 H2(g)", "its_energy_eV": {"covered": {"rev-vdW-DF2": -1.03, "r²SCAN+rVV10": -1.05, "optB88-vdW": -1.09, "RPBE": -0.54, "range": "0.55 eV, 59% of their mean size (0.06 eV without RPBE)", "signs": "agree"}, "clean": {"rev-vdW-DF2": -0.95, "r²SCAN+rVV10": -0.95, "optB88-vdW": -1.01, "RPBE": -0.59}}, "rise_from_the_clean_face_eV": {"rev-vdW-DF2": -0.08, "r²SCAN+rVV10": -0.1, "optB88-vdW": -0.08, "RPBE": 0.05, "range": "0.15 eV, of values near zero (0.02 eV without RPBE)", "signs": "differ, but only by RPBE's"}, "in_rev-vdW-DF2": {"bonded": "N to 3 Mo", "bonded_on_the_clean_face": "N to 3 Mo", "bonds_to_the_slab_Å": {"N1–Mo(s)": [1.96, 1.97, 2.1]}, "bader_charge_e": -1.24, "work_function_eV": {"the_layer_alone": 3.73, "with_it": 3.82}, "wavenumbers_cm-1": "260 451 551", "to_the_nearest_spectators_Å": ["N1–H(l) 2.76", "N1–H(l) 3.76", "N1–H(l) 4.60"], "structure_Å": "N1 0.00 0.00 1.01; Mo(s) -0.45 -1.58 -0.07; Mo(s) -1.42 1.02 -0.15; Mo(s) 1.36 0.93 -0.08; H(l) -1.13 2.06 2.45; H(l) -3.25 1.04 2.60; H(l) -2.62 -3.42 2.62"}, "notes": ["Some of the clean face's values are from a cell of another width."], "run_times": ["a search for a fragment's layers with the learned potential PET-MAD (172 atoms): 2,164 s on 16 vCPUs (Intel Xeon).", "anneals by molecular dynamics, and relaxations with a learned potential, and not DFT (136 atoms): 90 s on one shared H100.", "relaxations with a learned potential, and not DFT, 2 runs (136 to 137 atoms): 1 to 2 s each on one shared H100.", "rev-vdW-DF2 relaxation of a slab in our DFT code, 8 runs (136 to 137 atoms): 226 to 1,135 s each on 16 vCPUs (AMD EPYC, Intel Xeon).", "rev-vdW-DF2 single point on a slab in our DFT code, with a search for lower electronic states, 5 runs (136 to 137 atoms): 117 to 1,660 s each on 16 vCPUs (AMD EPYC, Intel Xeon).", "a search for a fragment's poses with the learned potential PET-MAD (101 atoms): 94 s on 16 vCPUs (Intel Xeon).", "a search for a fragment's poses among spectators with the learned potential PET-MAD (137 atoms): 399 s on 16 vCPUs (Intel Xeon).", "r²SCAN+rVV10 single point on a slab in our DFT code, with a search for lower electronic states, 2 runs (136 to 137 atoms): 258 to 286 s each on 16 vCPUs (AMD EPYC).", "optB88-vdW single point on a slab in our DFT code, with a search for lower electronic states, 2 runs (136 to 137 atoms): 199 to 295 s each on 16 vCPUs (Intel Xeon).", "RPBE single point on a slab in our DFT code, with a search for lower electronic states, 2 runs (136 to 137 atoms): 91 to 160 s each on 16 vCPUs (AMD EPYC, Intel Xeon).", "rev-vdW-DF2 force constants of an adsorbate by finite differences in our DFT code (137 atoms): 188 s on 16 vCPUs (AMD EPYC)."]}